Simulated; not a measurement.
{"step": "RuCp(CO)* → Ru(Cp)* + CO*", "abbreviations": {"Cp": "cyclopentadienyl, C5H5"}, "face": "Ru(10-11)", "about": "Part of a network of reactions for the thermal atomic layer deposition of Ru on itself. The slab was cut from the crystal at rev-vdW-DF2's lattice (a = 2.711, c = 4.276 Å), and is 6.5 Å thick, with its lowest 50% of atoms held. In rev-vdW-DF2 its surface energy is 10% above that of the lowest face that was tried, (0001). In rev-vdW-DF2's tests of this slab with Cl, CO and an adatom, a finer k-mesh than the energies' moved an energy of adsorption by up to 0.02 eV (1.0%), a wider cell (where the site was the same) by 0.008 eV (0.4%), and more held layers by 0.09 eV (4.8%), where the percentages are of those energies' mean size.", "method": "Plane-wave PAW DFT in our DFT code. rev-vdW-DF2 made the structures and vibrations, from starts that learned potentials proposed, and r²SCAN+rVV10, optB88-vdW and RPBE are single points on those structures. optB88-vdW is close kin to rev-vdW-DF2, so their agreement shows little, and RPBE has no dispersion, so it binds large fragments too weakly. A star marks what is adsorbed. Each fragment is alone in its cell on a clean face, where a film that grows is crowded and rough. Energies are electronic, with no zero-point energy unless they say so. The slab is Ru56, with its lowest 28 atoms held, in a cell of 0.93 nm² by 25 Å, with a dipole correction. Its k-mesh is 2×2 shifted for structures and 3×3 for energies, which are extrapolated from a Gaussian smearing of 0.2 eV. Each energy had a search for lower electronic states. rev-vdW-DF2's also tested for a magnet, and the other methods have spin only where it found one. Wavenumbers are with the slab held still, so by the reduced mass the stretch of a bond to one of its atoms is too low, by up to about half where that atom is much the lighter. Reactants and products are each at their lowest found, and apart, from runs that aren't among those timed here. Atoms count as bonded within 1.22 times the sum of their covalent radii plus 0.1 Å, and hollows of different stacking aren't told apart.", "search": "The learned potential PET-MAD began 18 scans and 40 guesses with the bonds half made, and refined the lowest, which it also tried at 24 other places. Another learned potential climbed from 32 copies of the lowest tops. DFT tried 3 of the lowest paths, and a lower one may exist. Moves between sites and conformers are taken to be faster than the step. One calculator jumped between all these structures, which is the likely cause of any warning on its trajectory's energy.", "known_errors": ["Against 15 barriers of small molecules on Ru, Rh, Ir and NiAl, derived from measurements (three are those of functionals that match molecular beams, one of them RPBE), the mean absolute error was 0.41 eV (46% of the mean size) in rev-vdW-DF2, 0.50 (55%) in r²SCAN+rVV10, 0.35 (39%) in optB88-vdW and 0.16 (18%) in RPBE. On average rev-vdW-DF2 put the 7 from the gas 0.56 eV (77%) too low, the 5 splittings on the surface 0.29 eV (31%) too low and the 3 recombinations 0.28 eV (22%) too high. In rev-vdW-DF2, 29 differences between them of over 0.2 eV (0.87 on average) were 58% off, and 86% had the right sign. So rev-vdW-DF2 missed our pass mark (0.2 eV and 25%, with differences under 50% off and 85% right in sign). RPBE met it. Trends between faces are barely tested. No measured case had a halogen, a precursor or a large ligand, or was on Mo or a silicide.", "In all 26 whole reactions that were checked against tabulated enthalpies (of metal halides, carbonyls and RuO₄), all four methods put the way from the gaseous precursor to the film too far uphill, by a mean 1.6 to 1.9 eV a molecule (47% to 57% of the mean size). Their spread doesn't show this error, and how it's shared among the steps is unknown.", "A random 162 steps were searched again on PET-MAD alone, about three times as hard and from another seed. In rev-vdW-DF2 its top was over 0.1 eV lower (about 14% of a typical barrier) in 24, and that much higher in 11. Only 10 of the lower ones were converged saddles that lead to the products, and those were at most 0.5 eV lower.", "As a test of the program alone, VASP made r²SCAN+rVV10 single points on the same structures for 1099 steps of smaller fragments without spin. Its barriers differed from our DFT code's by a mean 0.004 eV (0.6% of their mean size), and by at most 0.03."], "outcome": "The top is a saddle that was converged on DFT's forces, with a negative curvature along its mode. DFT relaxations from its two sides gave the structures before and after it. Those could stop at 0.05 eV/Å, so either may be a shelf and no true minimum.", "top_above_the_reactants_eV": {"rev-vdW-DF2": 0.45, "r²SCAN+rVV10": 0.54, "optB88-vdW": 0.35, "RPBE": 0.29, "range": "0.25 eV, 61% of their mean size (0.19 eV without RPBE)"}, "reaction_energy_eV": {"rev-vdW-DF2": -0.02, "r²SCAN+rVV10": 0.05, "optB88-vdW": -0.05, "RPBE": -0.16, "range": "0.21 eV, of values near zero (0.10 eV without RPBE)", "signs": "differ"}, "rates": {"about": "By transition-state theory, at kT/h over the highest in free energy of the top and the two sides, with no tunnelling, diffusion or count of equivalent paths. Where two fragments meet, a constant is per site, and is to be multiplied by both coverages. The adsorbate's atoms vibrate harmonically on a rigid slab, with imaginary modes and those under 50 cm⁻¹ raised to that, which understates the entropy of what is loosely bound.", "°C": [200, 300, 400], "forward": {"rev-vdW-DF2_zero_point_change_to_the_top_eV": 0.0, "rev-vdW-DF2_prefactor_over_the_top_at_300_°C_per_s": "1.2e+13", "log10_rate_constant_per_s": {"rev-vdW-DF2": [8.3, 9.2, 9.8], "r²SCAN+rVV10": [7.3, 8.4, 9.1], "optB88-vdW": [9.3, 10.0, 10.5], "RPBE": [10.0, 10.6, 11.0], "range": [2.7, 2.2, 1.9], "range_without_RPBE": [2.0, 1.6, 1.4]}}, "backward": {"rev-vdW-DF2_zero_point_change_to_the_top_eV": 0.03, "rev-vdW-DF2_prefactor_over_the_top_at_300_°C_per_s": "1.5e+12", "log10_rate_constant_per_s": {"rev-vdW-DF2": [6.8, 7.7, 8.4], "r²SCAN+rVV10": [6.6, 7.5, 8.2], "optB88-vdW": [7.6, 8.4, 8.9], "RPBE": [7.1, 7.9, 8.6], "range": [1.0, 0.9, 0.7], "range_without_RPBE": [1.0, 0.9, 0.7]}}}, "in_rev-vdW-DF2": {"apart": {"RuCp(CO)*": "Ru to 4 Ru; C to 3 Ru; O to 1 Ru", "Ru(Cp)*": "Ru to 4 Ru", "CO*": "C to 4 Ru"}, "along_the_path": {"before": {"eV_against_the_top_on_the_structures_mesh": -0.02, "parting_Ru1–C12_Å": 2.13, "bonded": "Ru to 4 Ru; C to 1 Ru"}, "top": {"eV_against_the_top_on_the_structures_mesh": 0.0, "parting_Ru1–C12_Å": 2.42, "bonded": "Ru to 4 Ru; C to 1 Ru"}, "after": {"eV_against_the_top_on_the_structures_mesh": -0.4, "parting_Ru1–C12_Å": 3.91, "bonded": "Ru to 4 Ru; C to 3 Ru"}}, "at_the_top": {"bonds_to_the_slab_Å": {"Ru1–Ru(s)": [2.58, 2.62, 2.67, 2.67], "C12–Ru(s)": [1.9]}, "own_bonds_Å": {"Ru1–C2": 2.27, "Ru1–C4": 2.25, "C2–C4": 1.43, "Ru1–C6": 2.23, "C4–C6": 1.43, "Ru1–C8": 2.23, "C6–C8": 1.44, "Ru1–C10": 2.26, "C2–C10": 1.43, "C8–C10": 1.43, "Ru1–C12": 2.42, "C12–O13": 1.18}, "bader_charge_e": -0.11, "bader_charges_e": {"Ru1": 0.33, "C2": -0.1, "C4": -0.09, "C6": -0.09, "C8": -0.09, "C10": -0.09, "C12": 0.77, "O13": -1.13}, "work_function_eV": {"clean": 5.2, "with_it": 4.53}, "d_band_centre_of_the_bonded_atoms_when_clean_eV": -1.38, "largest_move_of_a_slab_atom_Å": 0.14, "wavenumbers_cm-1": "100i 33 55 73 74 109 132 174 303 321 327 344 401 461 558 561 792 803 806 810 824 880 888 984 994 1040 1041 1103 1240 1338 1342 1397 1406 1845 3118 3137 3147 3154 3165", "structure_Å": "Ru1 0.00 0.00 1.73; C2 1.38 -1.29 2.98; H3 2.11 -1.99 2.58; C4 0.03 -1.60 3.31; H5 -0.45 -2.57 3.18; C6 -0.58 -0.42 3.83; H7 -1.61 -0.32 4.17; C8 0.41 0.62 3.83; H9 0.25 1.65 4.15; C10 1.62 0.08 3.30; H11 2.55 0.62 3.16; C12 -1.80 1.60 1.99; O13 -2.26 1.92 3.02; Ru(s) 1.20 1.38 -0.21; Ru(s) 1.22 -1.29 -0.27; Ru(s) -1.45 1.47 0.12; Ru(s) -1.43 -1.36 0.07"}}, "run_times": ["a search for a fragment's poses with the learned potential PET-MAD (69 atoms): 531 s on 16 vCPUs (AMD EPYC).", "a search for a step's saddles with the learned potential PET-MAD (69 atoms): 975 s on 16 vCPUs (AMD EPYC).", "rev-vdW-DF2 search for a saddle and its ends in our DFT code, with the learned potential PET-MAD choosing the steps (69 atoms): 663 s on 16 vCPUs (AMD EPYC).", "rev-vdW-DF2 relaxation of a slab in our DFT code (56 atoms): 27 s on 16 vCPUs (AMD EPYC).", "rev-vdW-DF2 single point on a slab in our DFT code, with a search for lower electronic states, 3 runs (56 to 69 atoms): 19 to 386 s each on 16 vCPUs (AMD EPYC).", "r²SCAN+rVV10 single point on a slab in our DFT code, with a search for lower electronic states, 2 runs (56 to 69 atoms): 107 to 148 s each on 16 vCPUs (AMD EPYC).", "optB88-vdW single point on a slab in our DFT code, with a search for lower electronic states, 2 runs (56 to 69 atoms): 41 to 68 s each on 16 vCPUs (AMD EPYC, Intel Xeon).", "RPBE single point on a slab in our DFT code, with a search for lower electronic states, 2 runs (56 to 69 atoms): 29 to 119 s each on 16 vCPUs (AMD EPYC, Intel Xeon).", "searches for saddles and their ends with a learned potential, and not DFT (69 atoms): 21 s on one shared H100.", "rev-vdW-DF2 force constants of an adsorbate by finite differences in our DFT code, 3 runs (69 atoms): 309 to 1,651 s each on 16 vCPUs (AMD EPYC, Intel Xeon)."]}